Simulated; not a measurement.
{"formula": "ErZrSb", "space_group": "I4/mmm", "property": "surface energy and work function", "of": {"face": "(1 0 1)", "terminations": ["Er, with Zr at 0.73 Å beneath it as cut", "Sb, with Zr at 0.55 Å beneath it as cut"]}, "method": {"name": "r²SCAN on a slab", "program": "our DFT code", "known_error": "In our r²SCAN tests on four faces of Fe and Ni, work functions were 0.25 to 1.0 eV too low, and Fe's mean surface energy matched measurement; other magnets' are untested."}, "notes": ["The slab was started in the crystal's magnetic order, and no other was tried at the face.", "The surface stress is rough: in our test on one face of a metal, it went from 0.8 to 1.9 N/m with the mesh and the thickness.", "The slab's two sides differ, so its energy and stress are their means, and any pair of numbers is in the order of the terminations.", "The slab is bare and stoichiometric. A learned potential (PET-OMat) chose its cut and starting positions, from which r²SCAN relaxed it, with its middle held. A reconstruction may have been missed, and no other thickness was tried.", "The values leave out spin–orbit coupling.", "The remaining notes are on the crystal's structure and ground state.", "Er is calculated as trivalent, with its 4f electrons held in the core, so their moment and levels are left out. Its PAW file is pslibrary's, regenerated with an added f projector that was set by agreement with VASP.", "The ground state's values with spin–orbit coupling are our DFT code's without it, plus the changes that VASP finds in r²SCAN, since our DFT code can't add it with our PAW files that hold 4f electrons in the core."], "caution": "Some of these results are doubtful; see the notes after them.", "structure": {"cell": {"a": 4.252, "c": 16.484}, "sites": [["Er", "4e", 0, 0, 0.1761], ["Zr", "4c", 0, 0.5, 0], ["Sb", "4e", 0, 0, 0.3655]], "relaxed_in": "r²SCAN", "starting_structure": "a calculated one from the Materials Project", "slab": {"atoms": 18, "thickness_A": 12.4, "surface_cell": {"a": 4.25, "b": 8.77, "gamma": 104.0}}}, "values": {"mean_surface_energy_J_per_m2": 1.41, "work_function_eV": [3.43, 4.26], "mean_tensile_surface_stress_averaged_over_directions_N_per_m": 1.5, "outer_atoms_move_out_from_slab_middle_A": [{"Er": -0.1}, {"Sb": -0.01}]}, "ground_state": {"method": "r²SCAN", "program": "our DFT code", "energy_above_hull_meV_per_atom": 0, "magnetic_order_without_4f_moments": "ferromagnetic", "kind_of_order_is_decided_in_this_method": false}, "notes_on_the_results": {"notes": ["Those differ slightly, which adds to the error of any difference between the runs, and can by itself fail a check.", "The final run, on a finer mesh than the relaxation's, leaves forces of up to 0.11 eV/Å, so the moves are rough.", "The cut breaks 13.8 Er–Sb (3.08 to 3.12 Å), 5.5 Er–Er (3.87 Å), 5.5 Er–Zr (3.60 Å), 5.5 Zr–Sb (3.07 Å) and 5.5 Zr–Zr (3.01 Å) bonds per nm², for the two new faces together.", "Another cut of this face gives 1.47 J/m², as the mean of its two sides.", "Another cut of this face gives 1.51 J/m².", "The remaining notes are on the crystal's structure and ground state.", "The magnetic order is undecided, since the lowest states are too close to rank with confidence. DFT often gives a metal weak moments, outside its 4f shells, that the real one lacks, so this one's may not be real. In the real crystal, ordered 4f spins can induce such weak moments, and set their order."]}, "run_times": {"this_property": ["The learned potential PET-OMat, first guess at the structure, which DFT may not use (6 atoms): 9 s on 4 vCPUs (AMD EPYC).", "The learned potential PET-OMat, screening and relaxations of candidate slabs, 3 runs (at most 96 atoms): from 26 s (1 face) to 1.7 min (12 faces) on 16 vCPUs (AMD EPYC), summing to 2.7 min.", "Our DFT code, r²SCAN relaxation in a fixed cell, 5 runs (spin-polarised, cell with vacuum): from 32 s (12 atoms, 81 k-points, 4 steps) to 13 min (36 atoms, 27 k-points, 6 steps) on 16 vCPUs (Intel Xeon), summing to 26 min.", "Our DFT code, r²SCAN single point, 2 runs: 61 s (12 atoms, 169 k-points, cell with vacuum) and 81 s (6 atoms, 1,352 k-points) on 4 vCPUs (Intel Xeon).", "Our DFT code, r²SCAN single point, 15 runs (spin-polarised): from 73 s (6 atoms, 1,352 k-points) to 26 min (36 atoms, 52 k-points, cell with vacuum) on 16 vCPUs (Intel Xeon), summing to 1.8 h.", "Our DFT code, r²SCAN relaxation in a fixed cell (18 atoms, 45 k-points, spin-polarised, cell with vacuum, 5 steps): 26 min on 16 vCPUs (Intel Xeon).", "Our DFT code, r²SCAN relaxation in a fixed cell (36 atoms, 27 k-points, spin-polarised, cell with vacuum, 5 steps): 68 min on 32 vCPUs (Intel Xeon).", "Our DFT code, r²SCAN relaxation in a fixed cell, with its SCF unconverged (36 atoms, 27 k-points, spin-polarised, cell with vacuum): 19 min on 16 vCPUs (Intel Xeon).", "Together these used 85 vCPU-hours.", "These runs were for 6 cuts of its faces together."]}}